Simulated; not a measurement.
{"formula": "Li8Ta2O9", "space_group": "P-1", "property": "point defect", "of": {"defect": "Co on Li's site", "site": ["Li", "2i", 0.287, 0.6269, 0.0493]}, "method": {"name": "r²SCAN supercell at one k-point, searched from several starting structures in PBEsol, corrected for its size, and set against HSE06's band edges", "program": "VASP 6.6.1, with our DFT code for the band edges and the permittivity, and pydefect 0.10.1 for the correction", "known_error": "Twenty-nine levels of Ti to Cu, nearly all in tetrahedral semiconductors, were 0.2 eV from measured ones on average, but both in gaps of over 3.5 eV were 0.8 too high; formation energies were 0.5 eV off for Schottky and Frenkel pairs, nearly all in halides, and a like calculation of neutral oxygen vacancies was 0.8 eV off."}, "notes": ["The band edges are HSE06's, by our DFT code, 5.6 eV apart. Aligned by the mean electrostatic potential, HSE06's valence-band top lies 0.77 eV below r²SCAN's, and its conduction-band bottom 0.31 eV above r²SCAN's, whose gap is 4.49 eV with the supercell's settings. These values leave out spin–orbit coupling, which narrows the ground state's gap by 0.03 eV. Unless it is said below, a deep level stays put while those edges move, so its depth changes by that edge's shift.", "Only the nearest neighbours are listed, so longer bonds may be left out.", "The remaining notes are on the crystal's structure and ground state.", "In a wide-gap oxide of Ti, V, Nb, Ta, Mo or W, the gap in r²SCAN is typically 0 to 15% below the measured edge of absorption, by our tests."], "caution": "Some of these results are doubtful; see the notes after them.", "structure": {"cell": {"a": 5.846, "b": 8.753, "c": 15.172, "alpha": 87.21, "beta": 79.21, "gamma": 70.63}, "sites": [["Li", "2i", 0.0259, 0.1259, 0.0415], ["Li", "2i", 0.0695, 0.6217, 0.4637], ["Li", "2i", 0.0909, 0.878, 0.7354], ["Li", "2i", 0.0976, 0.4095, 0.1404], ["Li", "2i", 0.1726, 0.6242, 0.237], ["Li", "2i", 0.1753, 0.8704, 0.5369], ["Li", "2i", 0.2061, 0.3729, 0.9603], ["Li", "2i", 0.242, 0.9095, 0.3479], ["Li", "2i", 0.287, 0.6269, 0.0493], ["Li", "2i", 0.2897, 0.3757, 0.764], ["Li", "2i", 0.3292, 0.1295, 0.4459], ["Li", "2i", 0.3716, 0.8388, 0.1587], ["Li", "2i", 0.4188, 0.379, 0.5219], ["Li", "2i", 0.4405, 0.877, 0.9794], ["Li", "2i", 0.4481, 0.1237, 0.2623], ["Li", "2i", 0.4727, 0.6602, 0.6468], ["Ta", "2i", 0.0077, 0.375, 0.3487], ["Ta", "2i", 0.1403, 0.1231, 0.8558], ["Ta", "2i", 0.2427, 0.129, 0.6391], ["Ta", "2i", 0.391, 0.6254, 0.8543], ["O", "2i", 0.0223, 0.355, 0.857], ["O", "2i", 0.0361, 0.1384, 0.5549], ["O", "2i", 0.0408, 0.874, 0.2524], ["O", "2i", 0.1021, 0.3766, 0.6591], ["O", "2i", 0.1005, 0.6351, 0.9401], ["O", "2i", 0.1304, 0.1434, 0.3433], ["O", "2i", 0.1459, 0.8889, 0.0632], ["O", "2i", 0.194, 0.6238, 0.7496], ["O", "2i", 0.205, 0.3852, 0.4359], ["O", "2i", 0.2641, 0.8733, 0.8414], ["O", "2i", 0.277, 0.6128, 0.5605], ["O", "2i", 0.3088, 0.3724, 0.247], ["O", "2i", 0.3413, 0.1117, 0.9426], ["O", "2i", 0.3591, 0.8968, 0.6425], ["O", "2i", 0.4217, 0.1255, 0.7501], ["O", "2i", 0.4231, 0.3627, 0.0569], ["O", "2i", 0.4753, 0.8556, 0.441], ["O", "2i", 0.4886, 0.6056, 0.1559]], "relaxed_in": "r²SCAN", "starting_structure": "a guess, made by putting other elements into another crystal's structure, and relaxing or resizing it with learned potentials"}, "values": {"stable_charges": null, "transition_levels": null, "formation_energy_with_fermi_level_at_valence_band_top_eV": null, "formation_energy_with_fermi_level_in_mid_gap_eV": null}, "ground_state": {"method": "r²SCAN", "program": "our DFT code", "energy_above_hull_meV_per_atom": 0, "magnetic_order": "none"}, "notes_on_the_results": {"notes": ["Charges from +4 to 0 were calculated, in a supercell of 152 atoms whose images lie 8.8 Å apart. There, at one mean-value k-point, away from Γ, VASP relaxed 27 defect structures with PBEsol, and then, with r²SCAN, the best at each charge that the defect held. A relaxation stops, often at its first step in the second functional, once it is predicted to gain under 4 meV more in the first or 8 meV in the second, and that gain is counted. One that runs out of steps may have up to 50 meV left. The size correction (after Kumagai and Oba) uses a static permittivity of 15.5 to 18.0 by axis. Of two sites it is on the one that is lowest at a charge of +2, by 1.17 eV in PBEsol. Its other charges were started only there, and on another site its levels may differ. Of the 16 sites that Li has, only three were calculated.", "The defect's levels aren't settled, since at a charge of +4 a run didn't finish or didn't settle.", "The study goes on without counting those runs of the defect, so none of the numbers below is settled. As the Fermi level rises through the gap, the defect's charge goes from +4 to +3, then +2, then +1, then 0. (+4/+3) lies 0.21 eV above the valence-band top and 5.35 eV below the conduction-band bottom. (+3/+2) lies 1.10 eV above the valence-band top and 4.46 eV below the conduction-band bottom. (+2/+1) lies 2.37 eV above the valence-band top and 3.19 eV below the conduction-band bottom. (+1/0) lies 3.88 eV above the valence-band top and 1.69 eV below the conduction-band bottom.", "At a charge of +2, it has 6 O at 1.95 to 1.98 Å, where Li had 6 O at 2.05 to 2.19 Å. At a charge of +1, with three unpaired electrons and 88% of the atoms' spin on one Co, it has 6 O at 2.04 to 2.20 Å, where Li had 6 O at 2.05 to 2.19 Å. At a charge of +3, with one unpaired electron and 78% of the atoms' spin on one Co, it has 6 O at 1.86 to 1.96 Å, where Li had 6 O at 2.05 to 2.19 Å. At a charge of +4, with two unpaired electrons and 67% of the atoms' spin on one Co, it has 6 O at 1.84 to 1.93 Å, where Li had 6 O at 2.05 to 2.19 Å. At a charge of 0, with two unpaired electrons and 88% of the atoms' spin on one Co, it has 6 O at 2.12 to 2.24 Å, where Li had 6 O at 2.05 to 2.19 Å.", "Formation energy, not settled: 0.44 eV with the Fermi level in mid-gap (−6.03 eV at the valence-band top and 1.54 eV at the conduction-band bottom), under the conditions of growth that favour the defect most, with chemical potentials, counted from the elements at 0 K, of 0.00 eV for Co and −1.89 eV for Li, in equilibrium with elemental Co, solid Li₃TaO₄ from the Materials Project and solid LiCoO₂ from the Materials Project. Where the energy is below zero, the defect would form until it had moved the Fermi level.", "At a charge of 0 the defect can capture a hole from the valence-band top, which frees 3.88 eV. Its luminescence isn't settled, since its levels aren't, so these numbers are only for information. The atoms then move, by 2.8 amu^½ Å in mass-weighted distance, and give 1.21 eV to phonons, so the emission peaks at 2.67 eV. Of that relaxation, 0.37 eV is the correction for the cell's size, mostly for the ions' polarisation beyond it. The motion and its forces are only those within the cell. By the forces that set off that motion, the phonons' mean energy is 63 meV, and so the Huang–Rhys factor is 19. That makes the band 0.65 eV wide at half its height in the cold, and 0.71 eV at 300 K. The two states' parabolas cross 1.5 eV up, which is the classical barrier to capture without light. Any error in HSE06's gap passes into these energies.", "At a charge of +4 and 0 at least one starting structure didn't settle, or rearranged the whole cell, and is left out. It didn't settle on every site, so a lower one may have been missed. Where Co has a partly filled d or f shell, its levels are less sure, since r²SCAN misplaces such a shell. No run was made at a negative charge, since the search stops where PBEsol shows no level of the defect's own for more electrons, so such a state isn't ruled out. That near the valence-band top, and at so high a charge, (+4/+3) may not lie in the gap at all, given the error of the correction for the cell's size."]}, "run_times": {"this_property": ["Our DFT code, r²SCAN single point (76 atoms, 16 k-points): 16 s on 16 vCPUs (AMD EPYC).", "Our DFT code, HSE06 single point with band energies (76 atoms, 12 k-points, bands at 6 k-points): 6.6 min on 32 vCPUs (AMD EPYC).", "Our DFT code, r²SCAN single point with band energies (76 atoms, 30 k-points, bands at 4 k-points): 20 s on 16 vCPUs (AMD EPYC).", "Our DFT code, r²SCAN DFPT Γ-point phonons, permittivity and Born charges with their ground state (76 atoms, 16 k-points, further k-points of its own for the field's response): 7.3 min on 16 vCPUs (AMD EPYC).", "pydefect, finite-size charge corrections, 26 runs: 2 to 4 s each on 4 vCPUs, summing to 77 s.", "Its runs, timed or not, include those on the perfect crystal, and any on an element, but not those behind its hull of competing phases."]}}